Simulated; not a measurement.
{"formula": "TiCoSb", "space_group": "F-43m", "property": "magnetic order and moments", "units": {"net spin moment": "μB per formula unit", "spin moment of Ti": "μB", "spin moment of Co": "μB"}, "notes": ["An atom's calculated moment is the spin within a sphere whose radius is about 0.4 of its shortest bond. That isn't what is measured: in an ionic crystal it leaves out part of the ion's spin, a tenth in one test. So no difference from a measured moment is worked out.", "A hybrid's magnetic order is among a few collinear orders from r²SCAN's search.", "A ground state's net spin moment is of the spins alone.", "A ground state's spin moment of Ti is of the spin within an atomic sphere.", "A ground state's spin moment of Co is of the spin within an atomic sphere.", "A ground state's magnetic order is among collinear orders.", "The starting structure is a calculated one from the Materials Project, with 3 atoms in the primitive cell.", "The ground states with a U are in PBE+U (U = 3.32 eV on Co).", "Each ground state has the lowest of a few collinear magnetic orders, which needn't be the real crystal's.", "A method without structure_from relaxed the crystal itself. Its time sums all of its runs on this crystal, with any search of magnetic orders. A method with structure_from starts from that ground state, whose runs its time leaves out, and so does one with relaxed_again_from, which then relaxes the crystal by its own method. Runs on elements and free atoms, which many crystals share, are mostly left out too. Machines differ, so like runs' times can differ severalfold. K-points are counted before symmetry."], "calculated": {"the local density approximation": [{"method": "LDA", "program": "our DFT code", "values": {"magnetic order": "none", "net spin moment": 0.0, "spin moment of Ti": 0.0, "spin moment of Co": 0.0}, "vCPU_hours": 0.02, "longest_run": "Our DFT code, LDA single point (3 atoms, 6×6×6 k-mesh, spin-polarised): 4 s on 4 vCPUs (AMD EPYC)"}], "GGAs": [{"method": "AM05", "program": "VASP 6.6.1", "values": {"magnetic order": "none", "net spin moment": 0.0, "spin moment of Ti": 0.0, "spin moment of Co": 0.0}}, {"method": "BLYP", "program": "our DFT code", "values": {"magnetic order": "none", "net spin moment": 0.0, "spin moment of Ti": 0.0, "spin moment of Co": 0.0}, "vCPU_hours": 0.022, "longest_run": "Our DFT code, BLYP relaxation (3 atoms, 6×6×6 k-mesh, 5 steps): 5 s on 4 vCPUs (AMD EPYC)"}, {"method": "PBE", "program": "our DFT code", "values": {"magnetic order": "none", "net spin moment": 0.0, "spin moment of Ti": 0.0, "spin moment of Co": 0.0}, "vCPU_hours": 0.027, "longest_run": "Our DFT code, PBE single point (3 atoms, 6×6×6 k-mesh, spin-polarised): 4 s on 4 vCPUs (AMD EPYC)"}, {"method": "PBEsol", "program": "our DFT code", "values": {"magnetic order": "none", "net spin moment": 0.0, "spin moment of Ti": 0.0, "spin moment of Co": 0.0}, "vCPU_hours": 0.026, "longest_run": "Our DFT code, PBEsol single point (3 atoms, 6×6×6 k-mesh, spin-polarised): 4 s on 4 vCPUs (AMD EPYC)"}, {"method": "revPBE", "program": "our DFT code", "values": {"magnetic order": "none", "net spin moment": 0.0, "spin moment of Ti": 0.0, "spin moment of Co": 0.0}, "vCPU_hours": 0.022, "longest_run": "Our DFT code, revPBE single point (3 atoms, 6×6×6 k-mesh, spin-polarised): 4 s on 4 vCPUs (AMD EPYC)"}, {"method": "RPBE", "program": "our DFT code", "values": {"magnetic order": "none", "net spin moment": 0.0, "spin moment of Ti": 0.0, "spin moment of Co": 0.0}, "vCPU_hours": 0.023, "longest_run": "Our DFT code, RPBE single point (3 atoms, 6×6×6 k-mesh, spin-polarised): 5 s on 4 vCPUs (AMD EPYC)"}], "GGAs with dispersion forces": [{"method": "BEEF-vdW", "program": "VASP 6.6.1", "values": {"magnetic order": "none", "net spin moment": 0.0, "spin moment of Ti": 0.0, "spin moment of Co": 0.0}}, {"method": "optB86b-vdW", "program": "VASP 6.6.1", "values": {"magnetic order": "none", "net spin moment": 0.0, "spin moment of Ti": 0.0, "spin moment of Co": 0.0}}, {"method": "optB88-vdW", "program": "VASP 6.6.1", "values": {"magnetic order": "none", "net spin moment": 0.0, "spin moment of Ti": 0.0, "spin moment of Co": 0.0}}, {"method": "PBE+D3", "program": "our DFT code", "values": {"magnetic order": "none", "net spin moment": 0.0, "spin moment of Ti": 0.0, "spin moment of Co": 0.0}, "vCPU_hours": 0.027, "longest_run": "Our DFT code, PBE+D3 single point (3 atoms, 6×6×6 k-mesh, spin-polarised): 4 s on 4 vCPUs (AMD EPYC)"}, {"method": "rev-vdW-DF2", "program": "VASP 6.6.1", "values": {"magnetic order": "none", "net spin moment": 0.0, "spin moment of Ti": 0.0, "spin moment of Co": 0.0}}, {"method": "revPBE+D3", "program": "our DFT code", "values": {"magnetic order": "none", "net spin moment": 0.0, "spin moment of Ti": 0.0, "spin moment of Co": 0.0}, "vCPU_hours": 0.028, "longest_run": "Our DFT code, revPBE+D3 single point (3 atoms, 6×6×6 k-mesh, spin-polarised): 4 s on 4 vCPUs (AMD EPYC)"}, {"method": "rVV10", "program": "VASP 6.6.1", "values": {"magnetic order": "none", "net spin moment": 0.0, "spin moment of Ti": 0.0, "spin moment of Co": 0.0}}, {"method": "vdW-DF-cx", "program": "VASP 6.6.1", "values": {"magnetic order": "none", "net spin moment": 0.0, "spin moment of Ti": 0.0, "spin moment of Co": 0.0}}, {"method": "vdW-DF2", "program": "VASP 6.6.1", "values": {"magnetic order": "none", "net spin moment": 0.0, "spin moment of Ti": 0.0, "spin moment of Co": 0.0}}, {"method": "vdW-DF3-opt2", "program": "VASP 6.6.1", "values": {"magnetic order": "none", "net spin moment": 0.0, "spin moment of Ti": 0.0, "spin moment of Co": 0.0}}], "meta-GGAs": [{"method": "LAK", "program": "VASP 6.6.1", "values": {"magnetic order": "none", "net spin moment": 0.0, "spin moment of Ti": 0.0, "spin moment of Co": 0.0}}, {"method": "MS2", "program": "VASP 6.6.1", "values": {"magnetic order": "none", "net spin moment": 0.0, "spin moment of Ti": 0.0, "spin moment of Co": 0.0}}, {"method": "OFR2", "program": "VASP 6.6.1", "values": {"magnetic order": "none", "net spin moment": 0.0, "spin moment of Ti": 0.0, "spin moment of Co": 0.0}}, {"method": "revTPSS", "program": "VASP 6.6.1", "values": {"magnetic order": "none", "net spin moment": 0.0, "spin moment of Ti": 0.0, "spin moment of Co": 0.0}}, {"method": "r²SCAN", "program": "our DFT code", "values": {"magnetic order": "none", "net spin moment": 0.0, "spin moment of Ti": 0.0, "spin moment of Co": 0.0}, "vCPU_hours": 0.031, "longest_run": "Our DFT code, r²SCAN single point with band energies (3 atoms, 6×6×6 k-mesh, bands at 15 k-points): 7 s on 4 vCPUs (Intel Xeon Platinum 8488C)"}, {"method": "r²SCAN", "program": "VASP 6.6.1", "values": {"magnetic order": "none", "net spin moment": 0.0, "spin moment of Ti": 0.0, "spin moment of Co": 0.0}}, {"method": "r²SCAN+D3", "program": "our DFT code", "values": {"magnetic order": "none", "net spin moment": 0.0, "spin moment of Ti": 0.0, "spin moment of Co": 0.0}, "vCPU_hours": 0.024, "longest_run": "Our DFT code, r²SCAN+D3 single point (3 atoms, 6×6×6 k-mesh, spin-polarised): 5 s on 4 vCPUs (AMD EPYC)"}, {"method": "r²SCAN+D4", "program": "our DFT code", "values": {"magnetic order": "none", "net spin moment": 0.0, "spin moment of Ti": 0.0, "spin moment of Co": 0.0}, "vCPU_hours": 0.024, "longest_run": "Our DFT code, r²SCAN+D4 single point (3 atoms, 6×6×6 k-mesh, spin-polarised): 5 s on 4 vCPUs (AMD EPYC)"}, {"method": "r²SCAN+rVV10", "program": "our DFT code", "values": {"magnetic order": "none", "net spin moment": 0.0, "spin moment of Ti": 0.0, "spin moment of Co": 0.0}, "vCPU_hours": 0.029, "longest_run": "Our DFT code, r²SCAN+rVV10 single point (3 atoms, 6×6×6 k-mesh, spin-polarised): 5 s on 4 vCPUs (AMD EPYC)"}], "functionals with a Hubbard U": [{"method": "PBE+U", "program": "our DFT code", "values": {"magnetic order": "none", "net spin moment": 0.0, "spin moment of Ti": 0.0, "spin moment of Co": 0.0}, "vCPU_hours": 0.038, "longest_run": "Our DFT code, PBE+U relaxation (3 atoms, 7×7×7 k-mesh, 4 steps): 5 s on 4 vCPUs (AMD EPYC)"}], "hybrid functionals": [{"method": "B3LYP", "program": "our DFT code", "values": {"magnetic order": "none", "net spin moment": 0.0, "spin moment of Ti": 0.0, "spin moment of Co": 0.0}, "vCPU_hours": 0.35, "longest_run": "Our DFT code, B3LYP relaxation (3 atoms, 5×5×5 k-mesh, 4 steps): 21 s on 16 vCPUs (AMD EPYC)"}, {"method": "HSE06", "program": "our DFT code", "qualified_as": {"magnetic order": "undecided"}, "values": {"magnetic order": "none", "net spin moment": 0.0, "spin moment of Ti": 0.0, "spin moment of Co": 0.0}, "vCPU_hours": 0.66, "longest_run": "Our DFT code, HSE06 single point (3 atoms, 5×5×5 k-mesh, spin-polarised): 34 s on 16 vCPUs (Intel Xeon)"}, {"method": "HSE06+D3", "program": "our DFT code", "values": {"magnetic order": "none", "net spin moment": 0.0, "spin moment of Ti": 0.0, "spin moment of Co": 0.0}, "vCPU_hours": 0.95, "longest_run": "Our DFT code, HSE06+D3 relaxation (3 atoms, 5×5×5 k-mesh, spin-polarised, 6 steps): 66 s on 16 vCPUs (Intel Xeon)"}, {"method": "HSEsol", "program": "our DFT code", "values": {"magnetic order": "none", "net spin moment": 0.0, "spin moment of Ti": 0.0, "spin moment of Co": 0.0}, "vCPU_hours": 2.5, "longest_run": "Our DFT code, HSEsol relaxation (3 atoms, 5×5×5 k-mesh, spin-polarised, 5 steps): 2.8 min on 16 vCPUs (AMD EPYC)"}, {"method": "PBE0", "program": "our DFT code", "qualified_as": {"magnetic order": "undecided"}, "values": {"magnetic order": "none", "net spin moment": 0.0, "spin moment of Ti": 0.0, "spin moment of Co": 0.0}, "vCPU_hours": 0.88, "longest_run": "Our DFT code, PBE0 single point (3 atoms, 5×5×5 k-mesh, spin-polarised): 45 s on 16 vCPUs (Intel Xeon)"}, {"method": "r²SCAN0", "program": "our DFT code", "qualified_as": {"magnetic order": "its energy against the other sort of order wasn't established"}, "values": {"magnetic order": "ferrimagnetic", "net spin moment": 0.0, "spin moment of Ti": 1.14, "spin moment of Co": 1.57}, "vCPU_hours": 0.66, "longest_run": "Our DFT code, r²SCAN0 single point (3 atoms, 5×5×5 k-mesh, spin-polarised): 75 s on 16 vCPUs (AMD EPYC)"}, {"method": "r²SCANh", "program": "our DFT code", "values": {"magnetic order": "none", "net spin moment": 0.0, "spin moment of Ti": 0.0, "spin moment of Co": 0.0}, "vCPU_hours": 0.31, "longest_run": "Our DFT code, r²SCANh single point (3 atoms, 5×5×5 k-mesh, spin-polarised): 22 s on 16 vCPUs (AMD EPYC)"}]}, "without_a_value": [{"methods": ["SCAN in VASP"], "why": "Our set-up doesn't run it."}]}